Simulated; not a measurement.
{"formula": "PdZn5", "space_group": "Pmmn", "property": "optical response and colour of a metal", "method": {"name": "r²SCAN", "program": "dft", "known_error": "In our tests on 21 metals, its reflectance near 633 nm missed the measured one by 4 percentage points in the median, but by 19 to 28 in copper, TiN and AuAl₂, and in an earlier test by 38 in VN."}, "notes": ["The spectrum is that of independent particles, without local fields or spin–orbit coupling. The free electrons' damping isn't calculated, but taken as 0.1 eV. The transitions between bands are smeared by 0.1 eV, and their lifetimes, which would smooth peaks and dips, are left out.", "A reflectance is a flat surface's at normal incidence, and the colour is that of its mirror reflection in daylight. They and ε are means over polarisations. The film is free-standing and has that mean ε, and the sunlight is AM1.5G. The sphere is far smaller than the wavelength, and a value for a range is a mean over photon energy.", "The lowest plasmon is taken as the first energy at which ε₁ rises through zero with an ε₂ under 2, or under 5 if that zero is sharp. The strongest peak of energy loss can lie far higher. Over 8 eV ε₁ often grazes zero, so the plasmon can be many eV wide, and another zero could have counted. Its energy hasn't been tested against measurement."], "caution": "The crystal's structure or ground state is in some doubt; see the notes after the results.", "structure": {"origin_choice": 2, "cell": {"a": 3.733, "b": 8.224, "c": 5.436}, "sites": [["Pd", "2a", 0.25, 0.25, 0.1298], ["Zn", "2a", 0.25, 0.25, 0.6317], ["Zn", "4e", 0.25, 0.5824, 0.6247], ["Zn", "4e", 0.25, 0.5837, 0.1223]], "relaxed_in": "r²SCAN", "starting_structure": "a calculated one from the Alexandria database"}, "values": {"unscreened_plasma_energy_of_free_electrons_eV": 8.22, "least_unscreened_plasma_energy_over_polarisations_eV": 7.79, "polarisation_of_plasmon_and_onset": "along a", "lowest_plasmon_eV": 12.57, "interband_onset_eV": null, "reflectance_percent": {"450 nm": 67, "550 nm": 72, "633 nm": 75, "650 nm": 76}, "permittivity_at_633_nm": {"ε1": -18, "ε2": 17}, "interband_ε2": {"0.5 eV": 47, "0.75 eV": 39, "1 eV": 32, "1.25 eV": 24, "1.5 eV": 21, "2 eV": 16, "3 eV": 9.4, "5 eV": 5.9}, "plasmonic_quality_−ε1/ε2_at_633_nm": 1.0, "colour_CIELAB": {"L*": 88, "a*": 0, "b*": 4, "C*": 4}, "sunlight_absorbed_by_an_opaque_piece_percent": 22, "daylight_through_a_10_nm_film_percent": 23, "width_of_hyperbolic_range_eV": 0.0, "absorption_of_a_small_sphere_in_water_um2_per_um3": {"400 to 700 nm": 15, "700 to 1350 nm": 2.5}, "mean_interband_ε2_from_800_to_2500_nm": 31}, "ground_state": {"method": "r²SCAN", "program": "dft", "energy_above_hull_meV_per_atom": 48, "magnetic_order": "none"}, "notes_on_the_results": {"notes": ["The free electrons' plasma energy is 8.22 eV (8.8 along a, 7.8 along b and 8.1 along c). The plasmon is given for light polarised along a, where the crystal conducts best. With the transitions between bands, the lowest plasmon lies at 12.57 eV, where that polarisation's ε₁ rises through zero and ε₂, with the free electrons' part, is 1.3.", "For light polarised along a, the ε₂ of the transitions between bands is already over 1 at 0.3 eV, the lowest energy that is looked at, so no onset is given. A clear window, in which it stays under 1 just above the plasmon, is looked for only where the plasmon lies under 5 eV.", "At 633 nm, depending on the polarisation, it reflects 77% along a, 73% along b and 74% along c, a contrast of 4 points.", "The absorption of a small sphere of it in water has no strong, clear peak between 0.5 and 5 eV, but rises to 84 μm² per μm³ by 5 eV. The sphere's plasmon needs ε₁ near −3.5 and a small ε₂.", "The remaining notes are on the crystal's structure and ground state.", "The crystal's relaxation began in space group P2_1/m with 12 atoms in the primitive cell, and ended within 0.03 Å of the higher symmetry of space group Pmmn.", "Another structure of this formula, one from Alexandria in space group P-62m, lies 25 meV per atom below the crystal."]}, "run_times": {"this_property": ["r²SCAN single point with independent-particle optics (12 atoms, 360 k-points, 180-point k-mesh for the optics, 142 bands, k·p interpolation between the k-points): 3.0 min on 4 vCPUs (Intel Xeon)."]}}